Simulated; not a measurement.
{"formula": "MnPt3", "space_group": "I4/mmm", "property": "plasma frequency and Fermi velocity", "method": {"name": "r²SCAN", "program": "The DFT code and BoltzTraP2 26.3.1", "known_error": "In our tests on 28 metals, its plasma frequencies missed the measured ones by 13% in the median and were mostly too high, most of all in the magnets Fe and FeSn, at 1.7 and 2.6 times the measured."}, "notes": ["BoltzTraP2 interpolated the bands from 2601 irreducible k-points. The sums over the Fermi surface are at 300 K, without spin–orbit coupling. The plasma frequency is Drude's, unscreened. All electrons are taken to have one mean free path λ, which isn't calculated. Correlations that make electrons heavier are left out.", "These are the figures of the magnetic order that is given, and can change much with that order.", "The remaining notes are on the crystal's structure and ground state.", "r²SCAN can give a metal moments that are too large, or that the real one lacks, and can choose the wrong order."], "values": {"plasma_frequency_eV": 4.1, "rms_fermi_velocity_1e5_m_per_s": 3.0, "resistivity_times_mean_free_path_1e-16_ohm_m2": 10.2, "lowest_plasma_frequency_eV": 3.57, "highest_plasma_frequency_eV": 4.35, "resistivity_times_mean_free_path_along_best_axis_1e-16_ohm_m2": 9.17, "resistivity_times_mean_free_path_along_worst_axis_1e-16_ohm_m2": 13.1}, "structure": {"cell": {"a": 3.908, "c": 7.868}, "sites": [["Mn", "2a", 0, 0, 0], ["Pt", "2b", 0, 0, 0.5], ["Pt", "4d", 0, 0.5, 0.25]], "relaxed_in": "r²SCAN", "starting_structure": "a calculated one from the Alexandria database"}, "ground_state": {"method": "r²SCAN", "program": "dft", "energy_above_hull_meV_per_atom": 78, "magnetic_order": "antiferromagnetic"}, "notes_on_the_results": {"notes": ["The plasma frequency is 4.35 eV in the ab plane and 3.57 along c, with a root mean square of 4.10. On their own k-mesh, these sums have 1.08 states per eV and atom at the Fermi level.", "The resistivity times λ is 9.17 × 10⁻¹⁶ Ω m² in the ab plane and 13.1 along c, with a harmonic mean of 10.2.", "The remaining notes are on the crystal's structure and ground state.", "The crystal lies 78 meV per atom above another structure of this formula, a measured one (COD 1523341) in space group Pm-3m."]}, "run_times": {"this_property": ["r²SCAN single point with band energies, 14 runs (8 atoms, 810 k-points, spin-polarised): from 13 s (bands at 72 k-points) to 25 s (bands at 320 k-points) on 16 vCPUs, summing to 4.7 min.", "BoltzTraP2, band interpolation and Boltzmann transport, 5 runs (8 atoms): from 7 s (18 bands, 72 irreducible k-points) to 57 s (18 bands, 2,601 irreducible k-points) on 4 vCPUs (AMD EPYC), summing to 1.7 min.", "Together these used 82 vCPU-minutes."]}}